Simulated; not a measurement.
{"formula": "NbICl3", "space_group": "Immm", "property": "electric field gradients and quadrupole couplings", "method": {"name": "r²SCAN+rVV10", "program": "dft", "known_error": "In our tests on 74 crystals, 83 quadrupole couplings of various elements lay typically 10% from the measured ones, and within 25% four times in five, though small ones can be far off."}, "notes": ["The gradients are for atoms at rest. Vzz is the tensor's principal value of largest size. A coupling is the size of eQVzz/h, for the isotope's tabulated quadrupole moment Q (Stone, IAEA, INDC(NDS)-0833, 2021). A site's number counts its element's sites in the structure's order.", "Spin–orbit coupling is left out, which can move the gradients at and beside I. In our tests it moved some heavy elements' by next to nothing, and Bi's in Bi₂Se₃ by over half.", "The remaining notes are on the crystal's structure and ground state.", "The gap of a halide in r²SCAN+rVV10 is typically 25 to 35% too narrow, by our tests."], "structure": {"cell": {"a": 7.073, "b": 8.111, "c": 9.868}, "sites": [["Nb", "4e", 0.2242, 0, 0], ["I", "4i", 0, 0, 0.2279], ["Cl", "4j", 0.5, 0, 0.1666], ["Cl", "8n", 0.2418, 0.2854, 0]], "relaxed_in": "r²SCAN+rVV10", "starting_structure": "a calculated one from the Open Quantum Materials Database"}, "values": {"sites": {"Nb": {"Vzz_1e21_V_per_m2": -3.43, "asymmetry": 0.66, "isotope": "93Nb", "quadrupole_coupling_size_MHz": 26.6, "highest_NQR_line_MHz": 4.27}, "I": {"Vzz_1e21_V_per_m2": -31.6, "asymmetry": 0.09, "isotope": "127I", "quadrupole_coupling_size_MHz": 525, "highest_NQR_line_MHz": 157}, "Cl1": {"Vzz_1e21_V_per_m2": -9.93, "asymmetry": 0.79, "Vzz_axis": "along b", "isotope": "35Cl", "quadrupole_coupling_size_MHz": 19.6, "highest_NQR_line_MHz": 10.8}, "Cl2": {"Vzz_1e21_V_per_m2": 4.1, "asymmetry": 0.25, "Vzz_axis": "along b (towards a neighbouring Nb)", "isotope": "35Cl", "quadrupole_coupling_size_MHz": 8.1, "highest_NQR_line_MHz": 4.09}}}, "ground_state": {"method": "r²SCAN+rVV10", "program": "dft", "energy_above_hull_meV_per_atom": 14, "magnetic_order": "none"}, "notes_on_the_results": {"notes": ["By Löwdin's projections, Cl1's p orbital along the axis of Vzz holds 1.89 electrons, and the two across it 1.74 each on average; Cl2's p orbital along the axis of Vzz holds 1.72 electrons, and the two across it 1.80 each on average. These counts move charge from anions to cations, so they compare only between sites with like neighbours, and to about 0.03 electron. In our tests an imbalance of under 0.2 electron followed the gradient poorly.", "The remaining notes are on the crystal's structure and ground state.", "The crystal's relaxation began in space group C2/m with 10 atoms in the primitive cell, and ended within 0.03 Å of the higher symmetry of space group Immm."]}, "run_times": {"this_property": ["r²SCAN+rVV10 single point with electric field gradients (10 atoms, 144 k-points): 14 s on 16 vCPUs (Intel Xeon).", "r²SCAN+rVV10 single point (10 atoms, 144 k-points): 11 s on 16 vCPUs (AMD EPYC).", "Together these used 6.7 vCPU-minutes."]}}